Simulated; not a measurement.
{"formula": "GeSe2", "space_group": "I-42d", "property": "band gap's change with temperature", "method": {"name": "the non-adiabatic theory of Allen, Heine and Cardona, with r²SCAN's electrons and harmonic phonons from displaced atoms in a supercell", "program": "VASP 6.6.1, with our DFT code for the Born charges and the electronic permittivity; UPET 0.3.1 for the learned potentials; phonopy 4.13.0 to test the phonons; and our own scripts for the force constants, the longest polar waves and Fröhlich's estimate", "known_error": "In our tests on tetrahedral group IV, III–V and II–VI semiconductors, 12 slopes near 300 K were typically 12% off measurement, mostly too gentle, and 15 zero-point shifts 40% off (most against the values in Miglio et al., arXiv:2011.12765), mostly too large in size, but other crystals may err far more: in LiH the method missed nearly all of the gap's measured fall from 0 to 300 K."}, "notes": ["Each shift, and each change of the cell, is from the static crystal, whose atoms are at rest. A band edge's shift is positive upward in energy. The edges' wave vectors are the ground state's, and a real or warm crystal may order its valleys otherwise. Excitons, spin–orbit coupling and the phonons' anharmonicity are left out.", "The phonons were calculated in one supercell, of 96 atoms and with one wave vector for its electrons, and interpolated to a mesh of 16×16×16, with a correction for longer polar waves.", "The interpolation has the atoms' dipoles but not their quadrupoles, which overstates the piezoelectric coupling to sound, and can steepen the gap's fall by a few hundredths of a meV/K.", "The vibrations are calculated without rVV10, in the cell that was relaxed with it.", "Fröhlich's binding, αħω, is what the field of the polar phonons alone would give a carrier at its band edge, and is only for comparison. Its mass is the square of the mean of √m over directions and over the edge's bands, a polar phonon's energy from the edge.", "A band edge's k is in the reciprocal vectors of the cell that is given.", "The remaining notes are on the crystal's structure and ground state.", "The gap in r²SCAN+rVV10 is typically 20 to 30% too narrow, by our tests."], "caution": "Some of these results are doubtful; see the notes after them.", "values": {"slope_at_300_K_meV_per_K": null, "zero_point_shift_meV": null, "shift_at_300_K_meV": null, "change_from_0_to_300_K_meV": null, "band_gap_at_300_K_in_r²SCAN+rVV10_eV": null, "by_vibrations_at_a_fixed_lattice": {"slope_at_300_K_meV_per_K": -0.76, "zero_point_shift_meV": -106, "shift_at_300_K_meV": -273}, "valence_edge_at_a_fixed_lattice": {"at": "Γ", "slope_at_300_K_meV_per_K": 0.25, "zero_point_shift_meV": 36, "shift_at_300_K_meV": 93}, "conduction_edge_at_a_fixed_lattice": {"at": "a point near k = (0, 0, 0.97)", "slope_at_300_K_meV_per_K": -0.51, "zero_point_shift_meV": -70, "shift_at_300_K_meV": -180}, "frohlich_coupling": {"hole": 0.8, "electron": 0.94}, "frohlich_binding_meV": {"hole": 18, "electron": 21}, "frohlich_mass_m_e": {"hole": 0.53, "electron": 0.72}, "mean_electronic_permittivity": 6.9, "mean_static_permittivity": 9.8, "mean_polar_phonon_meV": 22, "mean_phonon_meV": 20, "rms_displacement_along_one_axis_pm": {"Ge": {"0 K": 4.3, "300 K": 11.3}, "Se": {"0 K": 4.8, "300 K": 13.0}}}, "structure": {"cell": {"a": 5.798, "c": 9.629}, "sites": [["Ge", "4a", 0, 0, 0], ["Se", "8d", 0.2474, 0.25, 0.125]], "relaxed_in": "r²SCAN+rVV10", "starting_structure": "a calculated one from the Materials Project"}, "ground_state": {"method": "r²SCAN+rVV10", "program": "our DFT code", "energy_above_hull_meV_per_atom": 0, "band_gap_eV": 1.8, "magnetic_order": "none"}, "notes_on_the_results": {"notes": ["The thermal expansion is left out, since in the learned potential PET-OMAD, which relaxes the structure in place of DFT, some modes change so steeply with strain that the approximation fails by 300 K, as it does near a soft mode or in a very anharmonic crystal.", "Taken at face value it gives a mean linear coefficient of −64.2 × 10⁻⁶/K.", "Without the expansion there are no totals, and the values at a fixed lattice aren't those of a real crystal.", "Halving that mesh moves the shifts at 0 and 300 K by 10 and 4 meV, and the slope by 0.06 meV/K.", "In VASP's runs for the vibrations, the gap between the wave vectors of the ground state's edges is 1.83 eV before any shift."]}, "run_times": {"this_property": ["Our DFT code, r²SCAN single point (6 atoms, 5×5×5 k-mesh): 6 s on 4 vCPUs (Intel Xeon).", "Our DFT code, r²SCAN DFPT permittivity and Born charges with their ground state (6 atoms, 5×5×5 k-mesh, 6×6×6 k-mesh for the field's response in a reduced basis): 7.8 min on 4 vCPUs (Intel Xeon).", "The learned potential PET-OMAD, relaxation, and quasi-harmonic phonons in supercells (6-atom unit cell): 80 s on 4 vCPUs (AMD EPYC).", "Our DFT code, r²SCAN+rVV10 single point with band energies, 4 runs (6 atoms, 75 k-points): from 11 s (bands at 1 k-point) to 16 s (bands at 18 k-points) on 4 vCPUs (Intel Xeon), summing to 55 s."]}}